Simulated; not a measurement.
{"formula": "NdCuS2", "space_group": "P2_1/c", "property": "point defect", "of": {"defect": "interstitial H"}, "method": {"name": "DD-RSH-CAM supercell at one k-point, with the atoms held where r²SCAN left them after a search in PBEsol, and corrected for its size", "program": "VASP 6.6.1, with our DFT code for the band gap and the permittivities, our DFT code for the step to the valence-band top, and pydefect 0.10.1 for the correction", "known_error": "Hydrogen's levels were 0.13 eV from measured ones on average in eight semiconductors. Any check of this hybrid's levels against measurement, here or in the notes, used r²SCAN's step from the supercell's highest filled level to the valence-band top. None was repeated with the hybrid's own step, which is used here. That step is calculated in our DFT code, and is taken to be the same in VASP."}, "notes": ["Charges from +1 to −1 were calculated, in a supercell of 48 atoms whose images lie 9.7 Å apart. There, at one mean-value k-point, away from Γ, VASP relaxed 13 defect structures with PBEsol, and then, with r²SCAN, the best at each charge that the defect held. A relaxation stops, often at its first step in the second functional, once it is predicted to gain under 4 meV more in the first or 8 meV in the second, and that gain is counted. One that runs out of steps may have up to 50 meV left. The size correction (after Kumagai and Oba) uses a static permittivity of 16.0 to 19.3 by axis.", "Only its likeliest places were calculated, so a lower one may have been missed. Only the nearest neighbours are listed, so longer bonds may be left out.", "The remaining notes are on the crystal's structure and ground state.", "Nd is calculated as trivalent, with its 4f electrons held in the core, so their moment and levels are left out. Its PAW file is pslibrary's, regenerated with an added f projector that was set by agreement with VASP.", "r²SCAN puts Cu's and Ag's filled d levels too high, so such a compound's gap is typically 0.6 to 1.1 eV too narrow, and can close."], "caution": "The crystal's structure or ground state is in some doubt; see the notes after the results.", "values": {"host_band_gap_eV": 2.33, "stable_charges": [1, -1], "transition_levels": [{"charges": "+1/-1", "above_valence_band_eV": 1.41, "below_conduction_band_eV": 0.92}]}, "structure": {"cell": {"a": 6.522, "b": 7.19, "c": 6.863, "beta": 97.74}, "sites": [["Nd", "4e", 0.191, 0.0514, 0.3013], ["Cu", "4e", 0.4232, 0.6594, 0.4465], ["S", "4e", 0.0861, 0.7256, 0.4983], ["S", "4e", 0.4128, 0.1154, 0.7239]], "relaxed_in": "r²SCAN", "starting_structure": "a measured one from the Crystallography Open Database"}, "ground_state": {"method": "r²SCAN", "program": "our DFT code", "energy_above_hull_meV_per_atom": 0, "magnetic_order_without_4f_moments": "none"}, "notes_on_the_results": {"notes": ["VASP then ran DD-RSH-CAM on three of the defect's structures and on the perfect cell, with the atoms held. Those are the states that were stable in r²SCAN or might become so, and the hybrid hasn't tested any other charge. The valence-band top is the perfect cell's highest level, moved by DD-RSH-CAM's own step from its k-point to the true top, and the gap of 2.3 eV is DD-RSH-CAM's by our DFT code. The 4f electrons of Nd are held in the core, so any band edge, level or trapping that they would bring is left out. The step from the perfect cell's highest filled level to the valence-band top is 0.32 eV, by two DD-RSH-CAM runs in our DFT code on r²SCAN's structures: the perfect supercell at its one k-point, and the crystal's own cell on a k-mesh. Having only one k-point shifts that level, usually downwards through the exact exchange, and counting the step from it cancels that error. DD-RSH-CAM's share of exact exchange falls from 100% at short range to 12% at long range, which is the inverse of the crystal's electronic permittivity, and is half way between at 0.4 Å. In our tests DD-RSH-CAM gives Cu₂O its measured gap, but makes those of CuCl, CuBr and CuI 0.5 to 0.8 eV too wide.", "As the Fermi level rises through the gap, the defect's charge goes from +1 to −1. (+1/−1) lies 1.41 eV above the valence-band top and 0.92 eV below the conduction-band bottom. It takes more than one electron at once (negative U), and there the charge 0 lies 0.46 eV higher.", "Counting from the valence-band top, the study from r²SCAN's energies, in HSE06's gap of 2.1 eV, has (+1/−1) at 1.16 eV. That puts (+1/−1) 0.91 eV below HSE06's conduction-band bottom.", "At a charge of +1, it has 1 S at 1.38 Å. At a charge of −1, it has 2 Cu at 1.61 to 1.67 Å and 1 Nd at 2.26 Å.", "The remaining notes are on the crystal's structure and ground state.", "Learned potentials relaxed some other structures of this formula and put them higher, and DFT didn't calculate them, so one may still be lower."]}, "run_times": {"this_property": ["Our DFT code, r²SCAN DFPT permittivity and Born charges with their ground state (16 atoms, 90 k-points, 384-point k-mesh for the field's response in a reduced basis): 7.3 min on 16 vCPUs (AMD EPYC).", "Our DFT code, RPA@r²SCAN dielectric matrix at one q-point with its ground state (16 atoms, 2 k-points, 1,330 empty bands, 150 eV screening cutoff): 25 s on 16 vCPUs (AMD EPYC).", "Our DFT code, DD-RSH-CAM single point (16 atoms, 54 k-points): 5.4 min on 16 vCPUs (Intel Xeon).", "Our DFT code, DD-RSH-CAM's screened stand-in single point with band energies (16 atoms, 54 k-points, bands at 1 k-point): 2.2 min on 16 vCPUs (AMD EPYC).", "Our DFT code, r²SCAN single point (16 atoms, 36 k-points): 8 s on 4 vCPUs (AMD EPYC 9R45).", "Our DFT code, HSE06 single point with band energies (16 atoms, 54 k-points, bands at 1 k-point): 3.1 min on 16 vCPUs (AMD EPYC).", "Our DFT code, r²SCAN single point with band energies (16 atoms, 60 k-points, bands at 4 k-points): 22 s on 4 vCPUs (AMD EPYC).", "Our DFT code, r²SCAN DFPT Γ-point phonons, permittivity and Born charges with their ground state (16 atoms, 90 k-points, 384-point k-mesh for the field's response in a reduced basis): 13 min on 16 vCPUs (AMD EPYC).", "pydefect, finite-size charge corrections, 15 runs: 2 to 3 s each on 4 vCPUs (AMD EPYC), summing to 43 s.", "Our DFT code, DD-RSH-CAM single point of the perfect supercell for the step to the valence-band top (48 atoms, 1 k-point): 39 s on 16 vCPUs (Intel Xeon).", "Our DFT code, DD-RSH-CAM single point with band edges for the step to the valence-band top (16 atoms, 64 k-points): 73 s on 16 vCPUs (Intel Xeon).", "Its runs, timed or not, include those on the perfect crystal, and the semilocal search for the defect's structures."]}}